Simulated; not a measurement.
{"formula": "In2AlSb3", "space_group": "I-4m2", "property": "point defect", "of": {"defect": "C on Sb's site", "site": ["Sb", "4f", 0, 0.5, 0.5762]}, "method": {"name": "HSE06 supercell at one k-point, with the atoms held where r²SCAN+rVV10 left them after a search in PBEsol, and corrected for its size", "program": "VASP 6.6.1, with our DFT code for the band gap and the permittivities, and pydefect 0.10.1 for the correction", "known_error": "Only two deep acceptors' levels were checked, which were 0.06 and 0.13 eV deeper than measured."}, "notes": ["Charges from +1 to −1 were calculated, in a supercell of 54 atoms whose images lie 13.6 Å apart. There, at one mean-value k-point, away from Γ, VASP relaxed seven defect structures with PBEsol, and then, with r²SCAN+rVV10, the best at each charge that the defect held. A relaxation stops, often at its first step in the second functional, once it is predicted to gain under 4 meV more in the first or 8 meV in the second, and that gain is counted. One that runs out of steps may have up to 50 meV left. The size correction (after Kumagai and Oba) uses a static permittivity of 14.4 to 14.7 by axis. Of two sites it is on the one that is lowest at a charge of −1, by 0.56 eV in PBEsol. Its other charges were started only there, and on another site its levels may differ.", "Only the nearest neighbours are listed, so longer bonds may be left out.", "A shallow level's depth isn't the hybrid's own, since the model takes its mass and permittivity from the study in r²SCAN.", "The remaining notes are on the crystal's structure and ground state.", "Without spin–orbit coupling, a narrow gap in r²SCAN+rVV10 of a compound of Sb, Te, Hg or Tl can be too wide as well as too narrow.", "With spin–orbit coupling a gap in r²SCAN+rVV10 is usually too narrow, so it needn't be nearer the real one than the gap without."], "caution": "Some of these results are doubtful; see the notes after them.", "values": {"host_band_gap_eV": 0.94, "stable_charges": [0, -1], "transition_levels": [{"charges": "0/-1", "above_valence_band_eV": 0.02, "below_conduction_band_eV": 0.91, "kind": "shallow acceptor"}]}, "structure": {"cell": {"a": 4.519, "c": 19.214}, "sites": [["In", "4e", 0, 0, 0.3365], ["Al", "2a", 0, 0, 0], ["Sb", "2c", 0, 0.5, 0.25], ["Sb", "4f", 0, 0.5, 0.5762]], "relaxed_in": "r²SCAN+rVV10", "starting_structure": "a calculated one, made by putting other elements into a structure from the Materials Project or the Crystallography Open Database and relaxing it with the learned potential PET-OMat"}, "ground_state": {"method": "r²SCAN+rVV10", "program": "our DFT code", "energy_above_hull_meV_per_atom": 8, "magnetic_order": "none"}, "notes_on_the_results": {"notes": ["VASP then ran HSE06 on two of the defect's structures and on the perfect cell, with the atoms held. Those are the states that were stable in r²SCAN or might become so, and the hybrid hasn't tested any other charge. The valence-band top is the perfect cell's highest level, moved by r²SCAN's step from its k-point to the true top, and the gap of 0.9 eV is HSE06's by our DFT code. These values leave out spin–orbit coupling, which narrows the ground state's gap by 0.21 eV.", "As the Fermi level rises through the gap, the defect's charge goes from 0 to −1. (0/−1) is shallow: no deeper state of its hole was found, and a hydrogen-like model with a calculated band mass of 0.37 free-electron masses binds it by roughly 0.023 eV. No positive state was found to be stable in the gap.", "Counting from the valence-band top, the study from r²SCAN+rVV10's energies, in the same gap, has (0/−1) shallow, about 0.023 eV from the valence-band top by a hydrogen-like model.", "At a charge of −1, it has 2 Al at 2.04 Å and 2 In at 2.32 Å, where Sb had 2 Al at 2.69 Å and 2 In at 2.81 Å.", "In HSE06 some of the charge is in a band at a charge of 0, so that state is left out.", "These further numbers aren't settled. A state at a charge of 0 isn't counted, since some of the charge is in a band. If it is counted, then by HSE06's own states, at 0 and −1, (0/−1) lies 0.07 eV above the valence-band top. The energy of so spread a hole depends on the cell. At its one k-point, the perfect crystal's highest filled level lies 0.16 eV below the valence-band top, and the hole gains up to 0.07 eV by exchange with itself."]}, "run_times": {"this_property": ["Our DFT code, r²SCAN single point, 2 runs (6 atoms): 7 s (75 k-points) and 12 s (243 k-points) on 4 vCPUs (AMD EPYC).", "Our DFT code, r²SCAN single point with band energies, 3 runs (6 atoms, 147 k-points): from 7 s (bands at 4 k-points) to 18 s (bands at 65 k-points) on 4 vCPUs (AMD EPYC), summing to 33 s.", "Our DFT code, HSE06 single point (6 atoms, 72 k-points): 26 s on 16 vCPUs (AMD EPYC).", "Our DFT code, r²SCAN DFPT Γ-point phonons, permittivity and Born charges with their ground state (6 atoms, 243 k-points, further k-points of its own for the field's response): 49 s on 16 vCPUs (AMD EPYC).", "pydefect, finite-size charge corrections, 7 runs: 2 to 3 s each on 4 vCPUs, summing to 16 s.", "Its runs, timed or not, include those on the perfect crystal, and the semilocal search for the defect's structures."]}}